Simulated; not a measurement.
{"formula": "RbSrNbS4", "space_group": "P2_1/m", "property": "electric field gradients and quadrupole couplings", "method": {"name": "r²SCAN+rVV10", "program": "dft", "known_error": "In our tests on 74 crystals, 83 quadrupole couplings of various elements lay typically 10% from the measured ones, and within 25% four times in five, though small ones can be far off."}, "notes": ["The gradients are for atoms at rest. Vzz is the tensor's principal value of largest size. A coupling is the size of eQVzz/h, for the isotope's tabulated quadrupole moment Q (Stone, IAEA, INDC(NDS)-0833, 2021). A site's number counts its element's sites in the structure's order.", "The remaining notes are on the crystal's structure and ground state.", "The gap in r²SCAN+rVV10 is typically 20 to 30% too narrow, by our tests."], "caution": "Some of these results are doubtful; see the notes after them.", "structure": {"cell": {"a": 6.971, "b": 6.867, "c": 8.994, "beta": 107.92}, "sites": [["Rb", "2e", 0.2214, 0.25, 0.4338], ["Sr", "2e", 0.2694, 0.25, 0.9483], ["Nb", "2e", 0.7127, 0.25, 0.8142], ["S", "2e", 0.9052, 0.25, 0.0684], ["S", "2e", 0.9108, 0.25, 0.6552], ["S", "4f", 0.502, 0.008, 0.2283]], "relaxed_in": "r²SCAN+rVV10", "starting_structure": "a calculated one from the Alexandria database"}, "values": {"sites": {"Rb": {"Vzz_1e21_V_per_m2": 1.29, "asymmetry": 0.68, "isotope": "87Rb", "quadrupole_coupling_size_MHz": 4.15, "highest_NQR_line_MHz": 2.23}, "Sr": {"Vzz_1e21_V_per_m2": 3.95, "asymmetry": 0.5, "isotope": "87Sr", "quadrupole_coupling_size_MHz": 29.2, "highest_NQR_line_MHz": 4.76}, "Nb": {"Vzz_1e21_V_per_m2": -4.06, "asymmetry": 0.58, "Vzz_axis": "at 88° to its shortest bond (to S)", "isotope": "93Nb", "quadrupole_coupling_size_MHz": 31.4, "highest_NQR_line_MHz": 5.09}, "S1": {"Vzz_1e21_V_per_m2": -1.23, "asymmetry": 0.93, "isotope": "33S", "quadrupole_coupling_size_MHz": 2.06, "highest_NQR_line_MHz": 1.17}, "S2": {"Vzz_1e21_V_per_m2": 0.89, "asymmetry": 0.67, "isotope": "33S", "quadrupole_coupling_size_MHz": 1.49, "highest_NQR_line_MHz": 0.799}, "S3": {"Vzz_1e21_V_per_m2": -0.86, "asymmetry": 0.68, "isotope": "33S", "quadrupole_coupling_size_MHz": 1.45, "highest_NQR_line_MHz": 0.778}}}, "ground_state": {"method": "r²SCAN+rVV10", "program": "dft", "energy_above_hull_meV_per_atom": 0, "magnetic_order": "none"}, "notes_on_the_results": {"notes": ["By Löwdin's projections, Nb's d orbitals hold 3.88 electrons, and dxy + dx²−y² − (dxz + dyz)/2 − dz² is −0.06, with z along the axis of Vzz. These counts move charge from anions to cations, so they compare only between sites with like neighbours, and to about 0.03 electron. A positive imbalance makes Vzz more positive, but uneven p orbitals, which aren't counted, often outweigh it.", "Where the asymmetry is near 1, Vzz's sign and axis say little."]}, "run_times": {"this_property": ["r²SCAN+rVV10 single point with electric field gradients (14 atoms, 96 k-points): 13 s on 16 vCPUs (AMD EPYC).", "r²SCAN+rVV10 single point (14 atoms, 96 k-points): 24 s on 16 vCPUs (Intel Xeon).", "Together these used 9.9 vCPU-minutes."]}}